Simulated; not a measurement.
{"formula": "La2MnAl3", "space_group": "R-3m", "property": "electric field gradients and quadrupole couplings", "method": {"name": "r²SCAN", "program": "dft", "known_error": "In our tests on 74 crystals, none a known magnet or with a U, 83 quadrupole couplings lay typically 10% from the measured ones, but small ones can be far off, and in four salts with nearly degenerate d orbitals Fe's Mössbauer splittings were mostly 1.6 to 3 times too large."}, "notes": ["The gradients are for atoms at rest. Vzz is the tensor's principal value of largest size. A coupling is the size of eQVzz/h, for the isotope's tabulated quadrupole moment Q (Stone, IAEA, INDC(NDS)-0833, 2021).", "The gradients are those of the magnetic state, whose order, uneven filling of the orbitals or slight distortion can give a site a gradient or an asymmetry that the structure's symmetry forbids. Where it makes a site's atoms differ, the largest is given. An NQR line leaves out the hyperfine field of that order, which would split it.", "The remaining notes are on the crystal's structure and ground state.", "r²SCAN can give a metal moments that are too large, or that the real one lacks, and can choose the wrong order."], "caution": "Some of these results are doubtful; see the notes after them.", "values": {"sites": {"La": {"Vzz_1e21_V_per_m2": 10.8, "asymmetry": 0.0, "isotope": "139La", "quadrupole_coupling_size_MHz": 53.9, "highest_NQR_line_MHz": 11.5}, "Mn": {"Vzz_1e21_V_per_m2": -0.41, "asymmetry": 0.0, "isotope": "55Mn", "quadrupole_coupling_size_MHz": 3.25, "highest_NQR_line_MHz": 0.974}, "Al": {"Vzz_1e21_V_per_m2": -1.47, "asymmetry": 0.99, "isotope": "27Al", "quadrupole_coupling_size_MHz": 5.23, "highest_NQR_line_MHz": 1.39}}}, "structure": {"cell": {"a": 5.817, "c": 13.727}, "sites": [["La", "6c", 0, 0, 0.3782], ["Mn", "3a", 0, 0, 0], ["Al", "9d", 0.5, 0, 0.5]], "relaxed_in": "r²SCAN", "starting_structure": "a calculated one from the Alexandria database"}, "ground_state": {"method": "r²SCAN", "program": "dft", "energy_above_hull_meV_per_atom": 0, "magnetic_order": "ferromagnetic"}, "notes_on_the_results": {"notes": ["By Löwdin's projections, Al's p orbital along the axis of Vzz holds 0.90 electrons, and the two across it 0.73 each on average. These counts move charge from anions to cations, so they compare only between sites with like neighbours, and to about 0.03 electron. In our tests an imbalance of under 0.2 electron followed the gradient poorly.", "At La and Mn, a coarser mesh of k-points may change the gradient by up to a quarter, or by 0.04 × 10²¹ V/m² where it is small.", "Where the asymmetry is near 1, Vzz's sign and axis say little."]}, "run_times": {"this_property": ["r²SCAN single point with electric field gradients, 2 runs (6 atoms, spin-polarised): 19 s (11×11×11 k-mesh) and 37 s (15×15×15 k-mesh) on 16 vCPUs (AMD EPYC).", "r²SCAN single point (6 atoms, 1,024 k-points, spin-polarised): 19 s on 16 vCPUs (AMD EPYC).", "Together these used 20 vCPU-minutes."]}}